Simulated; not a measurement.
{"formula": "NiCu2Al2", "space_group": "C2/c", "property": "electric field gradients and quadrupole couplings", "method": {"name": "r²SCAN", "program": "our DFT code", "known_error": "In our tests on 74 crystals, 83 quadrupole couplings of various elements lay typically 10% from the measured ones, and within 25% four times in five, though small ones can be far off."}, "notes": ["The gradients are for atoms at rest. Vzz is the tensor's principal value of largest size. A coupling is the size of eQVzz/h, for the isotope's tabulated quadrupole moment Q (Stone, IAEA, INDC(NDS)-0833, 2021).", "The gradient at Ni is less sure than the known error says. In our repeats of gradients over 0.3 × 10²¹ V/m² that passed our other checks, our DFT code's and VASP's sizes differed by over a quarter at 17 of 48 sites of Ni and 12 of 44 of Ir, against 4% of all others."], "caution": "Some of these results are doubtful; see the notes after them.", "structure": {"cell": {"a": 8.542, "b": 4.631, "c": 6.789, "beta": 114.76}, "sites": [["Ni", "4e", 0, 0.1615, 0.25], ["Cu", "8f", 0.1018, 0.3487, 0.9517], ["Al", "8f", 0.188, 0.1437, 0.6418]], "relaxed_in": "r²SCAN", "starting_structure": "a calculated one from the Alexandria database"}, "values": {"sites": {"Ni": {"Vzz_1e21_V_per_m2": 2.78, "asymmetry": 0.11, "isotope": "61Ni", "quadrupole_coupling_size_MHz": 10.9, "highest_NQR_line_MHz": 5.45}, "Cu": {"Vzz_1e21_V_per_m2": 2.22, "asymmetry": 0.64, "Vzz_axis": "at 24° to its shortest bond (to Al)", "isotope": "63Cu", "quadrupole_coupling_size_MHz": 11.8, "highest_NQR_line_MHz": 6.29}, "Al": {"Vzz_1e21_V_per_m2": 0.92, "asymmetry": 0.69, "isotope": "27Al", "quadrupole_coupling_size_MHz": 3.25, "highest_NQR_line_MHz": 0.905}}}, "ground_state": {"method": "r²SCAN", "program": "our DFT code", "energy_above_hull_meV_per_atom": 76, "magnetic_order": "none"}, "notes_on_the_results": {"notes": ["By Löwdin's projections, Cu's d orbitals hold 9.72 electrons, and dxy + dx²−y² − (dxz + dyz)/2 − dz² is +0.01, with z along the axis of Vzz. These counts move charge from anions to cations, so they compare only between sites with like neighbours, and to about 0.03 electron. A positive imbalance makes Vzz more positive, but uneven p orbitals, which aren't counted, often outweigh it.", "At Ni and Al, a coarser mesh of k-points may change the gradient by up to a quarter, or by 0.04 × 10²¹ V/m² where it is small."]}, "run_times": {"this_property": ["Our DFT code, r²SCAN single point with electric field gradients, 2 runs (10 atoms): 20 s (1,536 k-points) and 43 s (3,600 k-points) on 16 vCPUs (AMD EPYC).", "Our DFT code, r²SCAN single point (10 atoms, 847 k-points): 27 s on 16 vCPUs (Intel Xeon).", "Together these used 24 vCPU-minutes."]}}